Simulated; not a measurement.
{"formula": "MnPtTeO6", "space_group": "P-31c", "property": "effective masses", "method": {"name": "r²SCAN+U without spin–orbit coupling or phonons, as the bare bands' conductivity masses, averaged over each edge's carriers at 300 K", "program": "The DFT code and BoltzTraP2 26.3.1"}, "notes": ["A carrier's mass is the harmonic mean over directions.", "The distance to the next band is the least at one k-point, among the states within 0.1 eV of the edge.", "Spin–orbit coupling on its heavy atoms can change the masses markedly.", "The moments are held in their order, which a real crystal may have lost at 300 K. Another order, even of nearly the same energy, can halve or double a heavy mass.", "These masses can depend strongly on the U, and with the same U two codes differed by a quarter in one of our tests. Real carriers in such a crystal may hop as small polarons, which are left out.", "The remaining notes are on the crystal's structure and ground state.", "In our tests on oxides of divalent Mn or Ni, the gap in r²SCAN with a U was mostly too narrow, by up to 1.8 eV.", "r²SCAN+U can choose the wrong magnetic order, or give one to a crystal that really has none."], "caution": "Some of these results are doubtful; see the notes after them.", "structure": {"cell": {"a": 5.168, "c": 9.218}, "sites": [["Mn", "2b", 0, 0, 0], ["Pt", "2c", "1/3", "2/3", 0.25], ["Te", "2d", "2/3", "1/3", 0.25], ["O", "12i", 0.0093, 0.3585, 0.6353]], "relaxed_in": "r²SCAN+U (U = 1.7 eV on Mn)", "starting_structure": "a calculated one from the Alexandria database"}, "values": {"electron_mass_mₑ": 1.6, "electron_masses_by_direction_mₑ": {"in the ab plane": 1.4, "along c": 2.2}, "electron_density_of_states_mass_mₑ": 4.2, "effective_density_of_conduction_states_at_300_K_per_cm3": 2.2e+20, "conduction_bottom_at": "Γ", "distance_to_the_next_conduction_band_of_its_spin_eV": 0.18, "hole_mass_mₑ": 5.2, "hole_masses_by_direction_mₑ": {"in the ab plane": 4.1, "along c": 11}, "hole_density_of_states_mass_mₑ": 9.5, "effective_density_of_valence_states_at_300_K_per_cm3": 7.3e+20, "valence_top_at": "L", "distance_to_the_next_valence_band_of_its_spin_eV": 0.0}, "ground_state": {"method": "r²SCAN+U", "program": "dft", "energy_above_hull_meV_per_atom": 0, "magnetic_order": "antiferromagnetic"}, "notes_on_the_results": {"on_the_method": {"known_error": "We have no test on magnets or on bands as narrow as its holes', whose masses depend strongly on the functional and the U, and whose real carriers often hop as small polarons."}}, "run_times": {"this_property": ["r²SCAN+U single point with band energies, 5 runs (18 atoms, 196 k-points, spin-polarised): from 17 s (bands at 56 k-points) to 49 s (bands at 320 k-points) on 16 vCPUs (AMD EPYC), summing to 2.8 min.", "BoltzTraP2, band interpolation and Boltzmann transport (18 atoms, 16 bands, 393 irreducible k-points): 13 s on 4 vCPUs (Intel Xeon).", "Together these used 46 vCPU-minutes."]}}